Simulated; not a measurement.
{"formula": "MnNi2Rh3", "space_group": "Cmmm", "property": "relaxed structure and formation energy", "method": {"name": "r²SCAN", "program": "dft", "known_error": "On magnetic metals in our tests, it missed measured formation enthalpies by 0.08 eV per atom and volumes by 2% on average. Its competing phases and elements may have used any of our builds. Put on one zero, their energies agreed within 0.13 meV per atom in nine of ten, but about one magnetic run in fifty ended in another state."}, "notes": ["A learned potential took the relaxation's first steps, and DFT finished it. No distortion of lower symmetry was looked for, except any that an order of spins or orbitals brings, so the crystal may be unstable against one.", "The hull is built from a list of measured and predicted phases of these elements, in the same method. Most of those were relaxed by a learned potential and then loosely by DFT, which in a few left the potential's cell as it was.", "In our tests the cohesive energies of 22 transition metals missed by 0.4 eV per atom on average, and a compound carries its elements' errors in proportion.", "The states at the Fermi level are averaged over about 0.1 eV.", "A label such as Rh1 counts that element's sites, in the structure's order.", "The formation energy is relative to antiferromagnetic δ-Mn (lower in r²SCAN than its usual form), ferromagnetic fcc Ni and fcc Rh.", "Our list of phases has no other structure of this formula, so none was compared.", "r²SCAN can give a metal moments that are too large, or that the real one lacks, and can choose the wrong order."], "values": {"formation_energy_eV_per_atom": -0.107, "energy_above_hull_meV_per_atom": 44, "cohesive_energy_eV_per_atom": 4.92, "band_gap_eV": 0.0, "states_at_fermi_level_per_eV_per_atom": 1.07, "unenhanced_sommerfeld_coefficient_mJ_per_K2_per_mol_of_atoms": 2.52, "density_g_per_cm3": 10.49, "volume_Å3_per_atom": 12.69, "magnetic_order": "antiferromagnetic", "kind_of_order_is_decided_in_this_method": true, "net_moment_μB_per_formula_unit": 0.0, "dimensions_of_bonding": 3, "is_polar": false, "nearest_neighbours_Å": {"Ni–Rh": 2.56, "Mn–Rh": 2.59}, "neighbours": {"Mn": "8 Rh (4 at 2.59 and 4 at 2.62 Å) and 4 Ni at 2.68 Å [cuboctahedron]", "Ni": "8 Rh (2 at 2.56, 4 at 2.59 and 2 at 2.62 Å), 2 Ni at 2.64 Å and 2 Mn at 2.68 Å [cuboctahedron]", "Rh1": "4 Mn at 2.59 Å, 4 Ni at 2.62 Å and 4 Rh at 2.69 Å [cuboctahedron]", "Rh2": "6 Ni (2 at 2.56 and 4 at 2.59 Å), 4 Rh (2 at 2.62 and 2 at 2.69 Å) and 2 Mn at 2.62 Å [cuboctahedron]"}, "shortest_distances_of_other_pairs_Å": {"Mn–Mn": 3.56}, "lowest_mixture_of_other_formulas": [{"formula": "MnRh7", "space_group": "Fm-3m", "share_of_atoms": 0.571, "formation_energy_eV_per_atom": -0.129, "structure_is_by_analogy": true}, {"formula": "MnNi3", "space_group": "Pm-3m", "share_of_atoms": 0.381, "formation_energy_eV_per_atom": -0.203, "structure_is_from": "the Materials Project"}, {"formula": "Ni", "share_of_atoms": 0.048}], "energy_above_that_mixture_meV_per_atom": 44}, "structure": {"cell": {"a": 3.758, "b": 11.368, "c": 3.563}, "sites": [["Mn", "2a", 0, 0, 0], ["Ni", "4i", 0, 0.3313, 0], ["Rh", "2c", 0.5, 0, 0.5], ["Rh", "4j", 0, 0.1696, 0.5]], "relaxed_in": "r²SCAN", "before_relaxation": {"source": "a calculated one from the Alexandria database", "space_group": "Cmmm", "cell": {"a": 3.799, "b": 11.388, "c": 3.586}, "sites": [["Mn", "2a", 0, 0, 0], ["Ni", "4i", 0, 0.3342, 0], ["Rh", "2c", 0.5, 0, 0.5], ["Rh", "4j", 0, 0.1679, 0.5]]}}, "run_times": {"relaxation_and_ground_state": ["The learned potential PET-OMat, first guess at the structure, which DFT may not use (6 atoms): 10 s on 4 vCPUs (AMD EPYC).", "r²SCAN single point, 3 runs (6 atoms, spin-polarised): from 9 s (120 k-points) to 42 s (1,080 k-points) on 4 vCPUs (AMD EPYC), summing to 71 s.", "r²SCAN single point, 6 runs (12 atoms, spin-polarised): from 10 s to 16 s (both of those: 288 k-points, light settings) on 16 vCPUs (AMD EPYC), summing to 75 s.", "r²SCAN relaxation, 3 runs (spin-polarised, 6 steps): from 12 s (6 atoms, 480 k-points) to 17 s (6 atoms, 1,080 k-points) on 16 vCPUs (AMD EPYC), summing to 44 s.", "r²SCAN relaxation (12 atoms, 270 k-points, spin-polarised, 6 steps): 4.4 min on 16 vCPUs (AMD EPYC).", "r²SCAN single point, 2 runs (12 atoms, 540 k-points, spin-polarised): 1.8 to 2.2 min each on 16 vCPUs (AMD EPYC).", "r²SCAN single point with band energies (12 atoms, 540 k-points, bands at 249 k-points, spin-polarised): 29 s on 16 vCPUs (Intel Xeon).", "Together these used 3.0 vCPU-hours."]}}